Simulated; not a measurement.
{"formula": "Y3AuZn2", "space_group": "P4/mmm", "property": "orbital make-up of the electronic states", "method": {"name": "r²SCAN, with Löwdin's projections of the states", "program": "our DFT code", "known_error": "In our tests on 61 crystals, our DFT code and VASP agreed within 0.05 eV on a centre and 1 point on a share nine times in ten, but another choice of orbitals often changes a share by 10 to 60% of itself, and typically moves a centre by 0.1 eV, or by 0.3 for an early metal's d and 0.7 for a metal's p."}, "notes": ["Our DFT code projects the states on free atoms' orbitals, made orthogonal by Löwdin's method, and our own script averages over energy, so counts and shares are approximate.", "A shell's centre is the mean energy of the middle 80% of its filled states, over all its element's atoms, and its marks are the means around their 10% and 90% points. Its count includes its share of the bonds, so a formally empty shell has one too.", "In our tests against measurement (in arXiv:1505.05245 and arXiv:2007.11150), r²SCAN put the d states of Zn and Cd 1.6 to 3.2 eV too high.", "Energies are from the Fermi level, and states are counted down to −12 eV, or −17 for Y 4d and Zn 3d. A shell may have gaps between its marks, so its centre is a mean and needn't be a level. Weight in a distant band can pull a mark far out, and the centre too.", "Densities of states are of both spins, and are converged to about 5%, except beside narrow peaks and in dips. Those at the Fermi level are averaged over about 0.1 eV, so beside a steep edge they take in its tail.", "The rest of the states lies in shells that aren't named, such as most elements' outer s, or in no orbital, as between the atoms. Most metals' empty p shells aren't projected on, so their neighbours' counts and shares take in part of that weight.", "The d shell of Y is wide enough to take in part of the neighbours' states, so its weight in the filled states and at the Fermi level can be too high.", "These states are calculated without spin–orbit coupling, which would split Au 5d."], "values": {"filled_shells": {"Y 4d": {"electrons_per_atom": 2.4, "centre_eV": -2.0, "lower_mark_eV": -5.2, "upper_mark_eV": -0.3}, "Au 5d": {"electrons_per_atom": 9.6, "centre_eV": -5.13, "lower_mark_eV": -5.6, "upper_mark_eV": -4.3}, "Zn 3d": {"electrons_per_atom": 9.9, "centre_eV": -7.21, "lower_mark_eV": -7.3, "upper_mark_eV": -7.1}}, "states_at_the_fermi_level_per_eV_per_atom": 0.71, "mean_states_per_eV_per_atom_in_ranges_from_the_fermi_level": {"−1.5 to 0 eV": 0.64, "−0.3 to 0 eV": 0.65, "0 to 0.3 eV": 0.67, "0 to 1.5 eV": 0.72}, "shares_at_the_fermi_level_percent": {"Y 4d": 69, "Au 5d": 1, "Zn 3d": 1, "the rest": 28}, "states_at_the_fermi_level_per_eV_per_atom_of_its_element": {"Y 4d": 0.98, "Au 5d": 0.063, "Zn 3d": 0.017}}, "structure": {"cell": {"a": 3.577, "c": 10.662}, "sites": [["Y", "1a", 0, 0, 0], ["Y", "2g", 0, 0, 0.3327], ["Au", "1d", 0.5, 0.5, 0.5], ["Zn", "2h", 0.5, 0.5, 0.1616]], "relaxed_in": "r²SCAN", "starting_structure": "a calculated one from the Alexandria database"}, "ground_state": {"method": "r²SCAN", "program": "our DFT code", "energy_above_hull_meV_per_atom": 11, "magnetic_order": "none"}, "notes_on_the_results": {"notes": ["Within 1.5 eV of the Fermi level the density of states, per eV and atom and averaged over about 0.1 eV, is highest (1.24) at the upper end of that range. Within 1.5 eV of the Fermi level it is lowest (0.31) at +1.00 eV."]}, "run_times": {"this_property": ["Our DFT code, r²SCAN single point with density of states (6 atoms, 400 k-points, 2,268-point k-mesh for the density of states): 31 s on 4 vCPUs (AMD EPYC)."]}}